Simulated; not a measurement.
{"formula": "La2BiO2", "space_group": "I4/mmm", "property": "core-level shift in X-ray photoemission", "of": {"line": "O 1s", "reference": "IrO₂, in space group 136"}, "method": {"name": "r²SCAN without spin–orbit coupling, with a core electron lifted to the Fermi level on one atom in a supercell of 45 atoms, and the valence electrons relaxed (ΔSCF). Our own script subtracts the reference crystal's result", "program": "VASP 6.6.1", "known_error": "In our tests on 43 lines of metals it missed the measured shifts by 0.3 eV on average, and Pd's and Pt's in intermetallics were about 0.6 too high."}, "notes": ["A positive shift is a higher binding energy than the reference's. The initial-state part is from the level's depth in the ground state, and the screening part is positive where the hole is screened less well than in the reference. Satellites, vibrations and surfaces are left out.", "The level's depth is from the crystal's own cell, and the screening part from two runs of the supercell with the same settings, with the hole and without. There the hole's atom is a species of its own, and the others may have softer PAW files.", "The reference was calculated at its measured structure."], "structure": {"cell": {"a": 4.077, "c": 14.239}, "sites": [["La", "4e", 0, 0, 0.3353], ["Bi", "2a", 0, 0, 0], ["O", "4d", 0, 0.5, 0.25]], "relaxed_in": "r²SCAN", "starting_structure": "a calculated one from the Materials Project"}, "values": {"binding_energy_from_the_fermi_level_eV": 529.62, "binding_energy_shift_eV": -0.38, "initial_state_part_eV": -1.23, "screening_part_eV": 0.85, "counted_from": "the Fermi level", "reference_counted_from": "the Fermi level"}, "ground_state": {"method": "r²SCAN", "program": "our DFT code", "energy_above_hull_meV_per_atom": 0, "magnetic_order": "none"}, "run_times": {"this_property": ["VASP, r²SCAN ground state with its core levels, 2 runs: 39 s (5 atoms, 800 k-points) and 61 s (6 atoms, 1,408 k-points) on 16 vCPUs.", "VASP, r²SCAN ΔSCF core-level binding energy from a ground state and a core-hole run, 2 runs: 12 min (45 atoms, 3×3×3 k-mesh) and 15 min (48 atoms, 75 k-points) on 16 vCPUs.", "Together these used 7.5 vCPU-hours.", "Its runs, timed or not, include those on its reference."]}}